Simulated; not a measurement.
{"formula": "Y2NbIr4Ga3", "space_group": "P-4m2", "property": "Bader charges", "method": {"name": "r²SCAN, with Bader's analysis of the density", "program": "our DFT code", "known_error": "In our tests on over 100 crystals, our DFT code's and VASP's mean charges of an element differed by 0.01 e in the median, and by about 0.3 e at most, in perchlorates, where our DFT code's match a calculation with all the electrons."}, "notes": ["Sites are numbered by element in the order of the structure's list, and are given only where an element's atoms differ by 0.05 e or more.", "A Bader charge is not an oxidation state: in a salt it's usually smaller, and in an alloy it also counts how the atoms share the space.", "Our own script averages the atoms' charges, and gives any maximum of the density on a bond between two like atoms of a non-metal or metalloid to those atoms.", "Electrons between the atoms, as in an electride, count as an atom's unless the density has a maximum there.", "The values leave out spin–orbit coupling."], "values": {"mean_charges_e": {"Y": 1.84, "Nb": 1.28, "Ir": -1.48, "Ga": 0.32}, "charges_of_unlike_sites_e": {"Ir1": -1.12, "Ir2": -1.12, "Ir3": -1.84, "Ga1": 0.38, "Ga2": 0.29}, "mean_basin_volumes_Å3": {"Y": 15.3, "Nb": 15.0, "Ir": 24.4, "Ga": 13.7}}, "structure": {"cell": {"a": 4.162, "c": 10.636}, "sites": [["Y", "2g", 0, 0.5, 0.2769], ["Nb", "1a", 0, 0, 0], ["Ir", "1c", 0.5, 0.5, 0.5], ["Ir", "1d", 0, 0, 0.5], ["Ir", "2g", 0, 0.5, 0.8592], ["Ga", "1b", 0.5, 0.5, 0], ["Ga", "2g", 0, 0.5, 0.6261]], "relaxed_in": "r²SCAN", "starting_structure": "a calculated one from the Alexandria database"}, "ground_state": {"method": "r²SCAN", "program": "our DFT code", "energy_above_hull_meV_per_atom": 56, "magnetic_order": "none"}, "run_times": {"this_property": ["Our DFT code, r²SCAN single point with Bader charges (10 atoms, 486 k-points): 41 s on 4 vCPUs (AMD EPYC)."]}}